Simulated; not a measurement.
{"title": "A matched pair for the selective deposition of Mo: MoCl₅, with BuSH as the inhibitor, on Mo(110) and on Si₃N₄", "precursor": "MoCl₅ [molybdenum pentachloride]", "inhibitor": "BuSH [butanethiol]", "co-reactant": "H₂ [hydrogen]", "series": ["Selective deposition: each precursor, after BuSH [butanethiol], on two surfaces. The first is bare Mo(110), and the second is amorphous Si₃N₄ with 4.3 NH₂ and 4.3 NH per nm²", "Selective deposition: MoCl₅ [molybdenum pentachloride], after each inhibitor, on two surfaces. The first is bare Mo(110), and the second is amorphous Si₃N₄ with 4.3 NH₂ and 4.3 NH per nm²", "Selective deposition: MoCl₅ [molybdenum pentachloride], after BuSH [butanethiol], on two surfaces. The first is bare Mo(110), and the second is each member in turn"], "method": "Plane-wave PAW DFT, on periodic slabs. Learned potentials quenched any glass and proposed the poses and paths, and r²SCAN+rVV10 refined the lowest, so it gives the structures, bond lengths and charges. The other functionals' energies are single points on those structures, with hybrids only where the slab has a gap. A lower pose or path may exist, and only a few sorts of first reaction were searched. On a layer those were up to three sorts at what is left of the surface, and one attack on the inhibitor.", "known_errors": "Such calculations failed our test of whether they predict a measured selectivity. A kinetic rule, which we fixed beforehand, turned their energies into a call of growth on one surface, on the other, or with no selectivity. It was right for 22 of 50 published cases (44%), where always saying “no selectivity” is right for 25. Of the 25 selective cases it got 6 and had 3 backwards, and it called 9 of the other 25 selective. Where all the functionals agreed it was right for 19 of 38. On 24 further cases it got 11, as does that same guess. This tests the slabs, the energies and that rule together, and says nothing of any one energy's accuracy. The simpler comparisons of rates that are given here weren't tested themselves, and neither they nor the methods' agreement should be read as a forecast of whether or where a film grows. Each surface is one small, ideal patch, which is taken to stay as it is. A rate is that of the most reactive site that was found, however scarce, so a face with few such sites can seem as reactive as one with many. Steps, grain boundaries, dirt, later reactions, the precursor's decomposition in the gas and the growth of nuclei are left out, so a ratio of first steps' rates isn't a film's selectivity. This method's transition states missed our check against measurements: r²SCAN+rVV10 put 18 of 19, mostly of small molecules on silicon and metals, lower against the gas than experiments do, and was off by 0.38 eV on average (76% of their mean size, or 3.7 decades in a rate at 250 °C), and rev-vdW-DF2 by 0.30 eV (59%). A second check judged r²SCAN+rVV10's mean errors by pass marks that we fixed beforehand. Its measurements are mostly of small molecules, and its desorptions mostly of weakly bound ones, near 200 K. The 55 free-energy barriers to desorption from metals were 22% off, mostly too high, which passes, but is no better than guessing one value for all (rev-vdW-DF2 was 30% off, mostly too low, and misses). Without Au and Ag r²SCAN+rVV10's error is 32%, which would miss. The 31 on bare oxides and graphite were 18% off, which passes (rev-vdW-DF2 was 29% off, and misses). The 20 prefactors of desorption were 1.5 decades off, mostly too high, which only just passes, but is no better than guessing one value for all. The 16 free-energy barriers to a first reaction on metals were 26% off, mostly too low, which misses (rev-vdW-DF2 was 26% off, mostly too low, and misses). The 14 free-energy barriers to a layer's decomposition on metals were 51% off, mostly too high, which misses, and is no better than guessing one value for all (rev-vdW-DF2 was 50% off, and misses). The worst was four times too high, in a perfect layer that left its fragments no free site, and 3 more layers gave no value. The 10 chances that a precursor reacts at a collision were 4.2 decades off, too high in 8, which misses, and is no better than guessing one value for all (rev-vdW-DF2 was 4.0 decades off, too high in 8, and misses). About half of those references are our estimates from the dose that saturates a face, whereas the calculation is for its best site. The 12 chances that H₂ or CH₄ reacts at a collision with a metal were 1.6 decades off, too high in 12, which passes (rev-vdW-DF2 was 1.0 decades off, too high in 10, and passes). The 43 full layers' densities were 27% off, which misses. On metals the outcome was right for 42 of 43 molecules that react on heating, and 18 of 27 that leave whole, which misses. Another 5 of its slowest cases hadn't ended. No rate was checked for a precursor of Mo, Ru or Hf, on a native oxide, or for any precursor on a layer. The Si₃N₄ slab isn't in its lowest form. The values here count from the slab as it was prepared, unless they say otherwise.", "definitions": "Energies are electronic ones, in eV, with no zero-point term. A binding energy, a top and a reaction energy count from the surface and the molecule apart, and are negative where they lie lower. A reaction's top is its highest saddle, or what stands in for one, and its products may lie higher still. Its barrier is that top above the whole molecule's bound state, as it's given. No barrier was searched between that state and the gas or a path's start, so the desorption barrier is taken as the binding's size. A reaction's values are those of the site where its path was followed, and its product may lie lower at another. A table of the fastest reaction's rates takes each method's own fastest at each temperature. But on a layer each reaction's way in from the gas was followed too, and gives the top where it's the harder step. A layer's loss counts from the intact layer, with any co-reactant apart. It's that of one of the better-held molecules, so a weaker one may go sooner, and the last ones later. A method that has no value for it is given r²SCAN+rVV10's in the fates. Those and the uptakes are a freshly dosed layer's, before any co-reactant. A star marks what is bound to the surface, and ·H a molecule or ligand that has taken up a hydrogen.", "rates": {"about": "Rates are by transition-state theory, from each named method's energies on r²SCAN+rVV10's structures, with a value for each temperature. The spread is the range of the methods' logarithms. rev-vdW-DF2 and optB88-vdW are close kin, so their agreement shows little. Gases are ideal, with their translation, rigid rotation, symmetry number and spin. Calculated vibrations are r²SCAN+rVV10's harmonic ones, of the whole molecule and of the surface's light atoms that it engages. A small imaginary one counts as real, and any under 50 cm⁻¹ is raised to that. Vibrations from the clean face are r²SCAN+rVV10's harmonic ones for the same sort of state without the inhibitor, so they leave out any entropy that crowding takes. Estimated vibrations come from a rule of ours, which turns a gas's rigid motions into soft vibrations and is fitted to calculated ones, so their prefactors are only typical ones. On 919 calculated states, most of them outside that fit, it misses the free energy's thermal part by 12% on average (about 13-fold in a rate at 280 °C), and by far more with bulky ligands, so it's shifted to match a like calculated state where there is one. Every site is taken to cover 0.2 nm², to match the calculated one, to ignore its neighbours and to trap each molecule that strikes it while it's empty. Desorption follows from that by detailed balance. “At once” marks a constant over kT/h, about 10¹³ s⁻¹, where this theory fails and no spread is given. A reaction's rate is how fast an unreacted site is converted for good, if that were its only reaction. A product can fall back until its by-product leaves, or until a further step uses it up, which is assumed to take a second. Only the time that a site spends unreacted is counted, unless a reaction's note says otherwise, so a rate can exceed that step's. A reaction with no barrier, whose product lies below the bound molecule, is taken straight from the gas, with no wait as that molecule, so its rate is an upper limit. A layer's group that leaves as a molecule counts as lost only once it's in the gas. An H atom that splits off an arriving molecule on a metal is assumed not to return. The rate includes the wait for a molecule, so it can't exceed the collisions, and methods that all reach that limit may still differ on the barrier. Tunnelling, other conformers and a weakly bound molecule's free gliding are left out, so the spread isn't the whole error. These are single steps on an ideal face, and not rates of growth.", "celsius": [250, 400, 550], "pressures_Pa": {"inhibitor": 100, "co-reactant": 100}}, "surfaces": {"Mo(110)": {"is": "bare Mo(110)", "work_function_eV": {"r²SCAN+rVV10": 4.74}}, "Si₃N₄": {"is": "amorphous Si₃N₄ with 4.3 NH₂ and 4.3 NH per nm²", "note": "This is one patch of 1.2 nm² of one glass, whose sites differ from each other and from other patches'. Its top has tetrahedra that share an edge, which may be unusually reactive.", "slab's_band_edges_from_the_vacuum_eV": {"r²SCAN+rVV10": {"highest_filled": -4.53, "lowest_empty": -0.76}, "HSE06-D3(BJ)": {"highest_filled": -5.15, "lowest_empty": -0.75}}}}, "precursor_on_the_clean_surfaces": {"Mo(110)": {"cell": "1.12 nm², 64 atoms before the gas, 3×3 k-points and 510 eV", "doubts": ["Some of these results are doubtful; see the notes after them."], "whole_molecule": {"held_by": "4 bonds between its Mo and the face's Mo and 8 bonds between its Cl and the face's Mo", "shortest_distances_Å": {"its Mo to the face's Mo": 2.58, "its Cl to the face's Mo": 2.41}, "its_most_stretched_bond": "Mo–Cl, by 16%", "bader_charge_of_the_bound_molecule_e": -1.8, "binding_energy_eV": {"r²SCAN+rVV10": -6.78, "rev-vdW-DF2": -6.31, "optB88-vdW": -6.23, "spread": "0.55 eV (8%)"}, "vibrations": "calculated", "desorption": {"log10_prefactor_per_second_at_400_C": 17.4, "log10_rate_constant_per_second": {"r²SCAN+rVV10": [-46.6, -32.3, -23.3], "rev-vdW-DF2": [-42.0, -28.8, -20.4], "optB88-vdW": [-41.3, -28.2, -19.9], "spread": [5.3, 4.1, 3.4]}}}, "fastest_reaction_by_r²SCAN+rVV10_at_400_C": {"equation": "MoCl₅ → MoCl₄* + Cl*", "doubts": ["Some of these results are doubtful; see the notes after them."], "sort": "scission of its Mo–Cl bond", "bader_charge_of_the_gas's_atoms_at_its_end_e": -2.19, "reaction_energy_eV": {"r²SCAN+rVV10": -7.56, "rev-vdW-DF2": -6.98, "optB88-vdW": -6.85, "spread": "0.71 eV (9%)"}, "vibrations": "calculated", "notes_on_the_results": {"doubts": ["No barrier was found on the path to its product, so its rate is an upper limit."]}}, "notes_on_the_results": {"doubts": ["The search for poses also met a reacted state (MoCl₅ → MoCl₃* + Cl* + Cl*) at about -7.7 eV in r²SCAN+rVV10, below the bound molecule and every product on the surface that is given. No path to it is given, so the molecule may be held more firmly than these values and rates suggest."]}}, "Si₃N₄": {"cell": "1.16 nm², 105 atoms before the gas, 1×1 k-points and 510 eV", "doubts": ["Some of these results are doubtful; see the notes after them."], "whole_molecule": {"held_by": "1 bond between its Mo and the face's N and 2 hydrogen bonds between its Cl and the face's H", "shortest_distances_Å": {"its Mo to the face's N": 1.88, "its Cl to the face's H": 2.08}, "its_most_stretched_bond": "Mo–Cl, by 10%", "bader_charge_of_the_bound_molecule_e": -0.68, "binding_energy_eV": {"r²SCAN+rVV10": -2.49, "rev-vdW-DF2": -2.27, "optB88-vdW": -2.47, "HSE06-D3(BJ)": -2.83, "spread": "0.56 eV (22%)"}, "vibrations": "calculated", "desorption": {"log10_prefactor_per_second_at_400_C": 18.3, "log10_rate_constant_per_second": {"r²SCAN+rVV10": [-4.3, 0.8, 3.9], "rev-vdW-DF2": [-2.2, 2.4, 5.2], "optB88-vdW": [-4.1, 0.9, 4.1], "HSE06-D3(BJ)": [-7.5, -1.8, 1.9], "spread": [5.3, 4.2, 3.3]}}}, "fastest_reaction_by_r²SCAN+rVV10_at_400_C": {"equation": "N–H* + MoCl₅ → N–MoCl₄* + HCl", "sort": "exchange of its Cl with the face's N–H", "lengths_at_its_top_Å": {"N–H, parting": 3.25, "Mo–Cl, parting": 3.53, "Mo–N, forming": 1.92}, "vibrations": "calculated", "log10_prefactor_per_second_at_400_C": 12.4, "notes_on_the_results": {"doubts": ["At its path's end the HCl has given its proton to another atom, so its desorption energy includes its forming again."]}}, "other_reactions": [{"equation": "MoCl₅ → MoCl₅*, with new covalent bonds", "r²SCAN+rVV10": {"reaction_energy_eV": -1.59}, "notes_on_the_results": {"doubts": ["At 400 °C its product mostly falls back."]}}], "notes_on_the_results": {"doubts": ["One of the face's protons moved to, or well towards, another atom under the bound molecule. The binding includes that, and no barrier to it was searched for."]}}}, "inhibitor_on_the_clean_surfaces": {"Mo(110)": {"cell": "1.12 nm², 64 atoms before the gas, 3×3 k-points and 510 eV", "whole_molecule": {"held_by": "2 bonds between its S and the face's Mo", "shortest_distances_Å": {"its S to the face's Mo": 2.42}, "bader_charge_of_the_bound_molecule_e": -0.24, "binding_energy_eV": {"r²SCAN+rVV10": -2.05, "rev-vdW-DF2": -1.85, "optB88-vdW": -1.84, "spread": "0.21 eV (10%)"}, "vibrations": "calculated", "desorption": {"log10_prefactor_per_second_at_400_C": 17.8, "log10_rate_constant_per_second": {"r²SCAN+rVV10": [-0.9, 3.3, 5.9], "rev-vdW-DF2": [1.0, 4.8, 7.1], "optB88-vdW": [1.1, 4.9, 7.2], "spread": [2.0, 1.3]}}}, "fastest_reaction_by_r²SCAN+rVV10_at_400_C": {"equation": "BuSH → C₄H₉S* + H*", "sort": "a reaction in which its S–H bond parts", "lengths_at_its_top_Å": {"S–H, parting": 1.41}, "bader_charge_of_the_gas's_atoms_at_its_end_e": -1.1, "vibrations": "calculated and estimated", "log10_prefactor_per_second_at_400_C": 12.4}, "other_reactions": [{"equation": "BuSH → SBu* + H*, by S–H scission"}, {"equation": "BuSH → C₄H₉S* + H*, by C–H scission"}]}, "Si₃N₄": {"cell": "1.16 nm², 105 atoms before the gas, 1×1 k-points and 510 eV", "whole_molecule": {"held_by": "1 hydrogen bond between its H and the face's N and 1 hydrogen bond between its S and the face's H", "shortest_distances_Å": {"its H to the face's N": 2.03, "its S to the face's H": 2.5}, "bader_charge_of_the_bound_molecule_e": -0.04, "binding_energy_eV": {"r²SCAN+rVV10": -0.77, "rev-vdW-DF2": -0.71, "optB88-vdW": -0.87, "HSE06-D3(BJ)": -0.88, "ωB97M-V": -0.77, "spread": "0.17 eV (22%)"}, "vibrations": "calculated", "desorption": {"log10_prefactor_per_second_at_400_C": 17.1, "log10_rate_constant_per_second": {"r²SCAN+rVV10": [10.9, 12.3, 13.2], "rev-vdW-DF2": [11.5, 12.8, "at once"], "optB88-vdW": [9.9, 11.6, 12.6], "HSE06-D3(BJ)": [9.8, 11.5, 12.5], "ωB97M-V": [10.9, 12.3, 13.2], "spread": [1.7, 1.3, null]}}}, "fastest_reaction_by_r²SCAN+rVV10_at_400_C": {"equation": "NH₂* + BuSH → SBu* + NH₃", "sort": "condensation of its S–H with the face's N–H group", "lengths_at_its_top_Å": {"S–H, parting": 2.42, "H–N, forming": 1.02, "Si–S, forming": 2.84}, "reaction_energy_with_the_by_product_in_the_gas_eV": {"r²SCAN+rVV10": -0.19, "rev-vdW-DF2": -0.22, "optB88-vdW": -0.29, "HSE06-D3(BJ)": -0.34, "ωB97M-V": -0.2, "spread": "0.15 eV (79%)"}, "the_same_with_the_product_settled_to_a_lower_form_which_the_rates_do_not_use_eV": {"r²SCAN+rVV10": -0.32, "rev-vdW-DF2": -0.33, "HSE06-D3(BJ)": -0.46, "ωB97M-V": -0.36}, "desorption_barrier_of_the_by_product_eV": {"r²SCAN+rVV10": 0.54, "rev-vdW-DF2": 0.51, "optB88-vdW": 0.57, "HSE06-D3(BJ)": 0.56, "ωB97M-V": 0.55, "spread": "0.06 eV (11%)"}, "vibrations": "calculated", "log10_prefactor_per_second_at_400_C": 11.5}, "other_reactions": [{"equation": "BuSH → SBu* + H*, by S–H scission, opening one of the face's Si–N bonds", "notes_on_the_results": {"doubts": ["At 400 °C its product mostly falls back."]}}]}}, "inhibitor_layers": {"Mo(110)": {"form": "a layer of C₄H₉S from BuSH, held by S–Mo bonds (BuSH → C₄H₉S* + ½ H₂)", "molecules_in_the_cell": 9, "molecules_per_nm2": 5.9, "height_Å": 7.8, "bonds_to_the_face": {"S–Mo": {"for_each_molecule": 3.0, "mean_Å": 2.52}}, "share_of_the_face_hidden_from_above": 1.0, "widest_opening_from_above_Å": 0.0, "widest_opening_with_one_missing_Å": 0.5, "energy_of_adding_the_first_eV": {"r²SCAN+rVV10": -3.02, "rev-vdW-DF2": -2.81, "optB88-vdW": -2.8, "spread": "0.22 eV (7%)"}, "loss_by_heat": {"equation": "C₄H₉S* → C₄H₉* + S*", "doubts": ["Some of these results are doubtful; see the notes after them."], "reaction_energy_eV": {"r²SCAN+rVV10": -0.21, "rev-vdW-DF2": -0.24, "optB88-vdW": -0.14, "spread": "0.10 eV (48%)"}, "vibrations": "calculated and estimated", "notes_on_the_results": {"doubts": ["By r²SCAN+rVV10 at 400 °C its product mostly falls back, so its rate of crossing is an upper limit on its decomposing by this path.", "In C₄H₉S* → C₄H₉* + S* nothing was followed to the gas. Its products were reached by no joined path, and may still lie far above their lowest places. So the molecule may decompose nearly as fast as it crosses that top.", "Its reaction energy is that of a lower form of the product, to which no way was calculated.", "The layer is crowded, in that its weakest molecule gains 0.7 eV less than a lone one in r²SCAN+rVV10. Any one molecule's loss can relieve that, so a fast loss may only thin the layer."]}}, "loss_by_H₂": {"equation": "C₄H₉S* + H₂ → BuSH + H*", "doubts": ["Some of these results are doubtful; see the notes after them."], "reaction_energy_with_the_by_product_in_the_gas_eV": {"r²SCAN+rVV10": 1.88, "rev-vdW-DF2": 1.78, "optB88-vdW": 2.0, "spread": "0.22 eV (12%)"}, "vibrations": "calculated", "log10_rate_per_molecule_per_second": {"r²SCAN+rVV10": [-10.2, -4.6, -2.1], "rev-vdW-DF2": [-7.8, -3.8], "optB88-vdW": [-9.7, -5.4, -2.9]}, "notes_on_the_results": {"doubts": ["Its saddle is that of one stage of the reaction, and wasn't joined to the reactants and the product, so a higher one may lie on the way.", "The saddle relaxes back to a split H₂, whose energy is known only in r²SCAN+rVV10. The other methods' rates shift that by their median difference in 35 like losses on this face.", "This is of H₂'s binding. No bound state of the whole molecule was found.", "The layer is crowded, in that its weakest molecule gains 0.7 eV less than a lone one in r²SCAN+rVV10. Any one molecule's loss can relieve that, so a fast loss may only thin the layer."]}}}, "Si₃N₄": {"height_Å": 4.0, "bonds_to_the_face": {"S–Si": {"for_each_molecule": 1.0, "mean_Å": 2.16}}, "share_of_the_face_hidden_from_above": 0.75, "widest_opening_with_one_missing_Å": 5.9, "face's_protons_left_in_the_cell": {"N–H": 9}, "energy_of_adding_the_first_eV": {"optB88-vdW": -0.54, "HSE06-D3(BJ)": -0.61, "ωB97M-V": -0.45}, "notes_on_the_results": {"doubts": ["By r²SCAN+rVV10 this form wouldn't be taken up in 100 s at 100 Pa and then stay for a second, between 100 and 300 °C, so the layer may not form."]}}}, "precursor_on_a_full_layer": {"Mo(110)": {"note": "These take the layer as given, though r²SCAN+rVV10 doesn't show it to stay at 250 or 400 or 550 °C.", "cell": "1.54 nm², with 214 atoms in the slab and its layer, 2×2 k-points and a cutoff of 510 eV", "doubts": ["Some of these results are doubtful; see the notes after them."], "whole_molecule": {"held_by": "the charge that it has traded with the surface, with no bond or hydrogen bond, going by distances", "shortest_distances_Å": {"its Mo to an inhibitor's H": 2.75}, "height_of_its_Mo_above_the_undisturbed_layer's_highest_heavy_atom_Å": 2.9, "bader_charge_of_the_bound_molecule_e": -0.74, "binding_energy_eV": {"r²SCAN+rVV10": -1.75, "rev-vdW-DF2": -1.33, "optB88-vdW": -1.53, "spread": "0.42 eV (24%)"}, "vibrations": "estimated", "desorption": {"log10_prefactor_per_second_at_400_C": 16.8, "log10_rate_constant_per_second": {"r²SCAN+rVV10": [4.8, 7.0], "rev-vdW-DF2": [5.4, 8.0, 9.6], "optB88-vdW": [3.5, 6.5, 8.4]}}}, "notes_on_the_results": {"doubts": ["The whole precursor binds more strongly once it has entered between the inhibitors, which is listed as a reaction.", "The bound precursor is partly or wholly an ion, with no bond to the face or the layer. Such ions repel, so this binding holds only for about one to a cell, and doesn't show that they would fill the sites. No hybrid checked that transfer of charge, which semilocal functionals tend to overstate."]}}, "Si₃N₄": "It wasn't calculated, since this layer isn't shown to stay at any of these temperatures, by any of the methods."}, "precursor_on_a_layer_with_one_molecule_missing": {"Mo(110)": {"note": "These take the layer as given, though r²SCAN+rVV10 doesn't show it to stay at 250 or 400 or 550 °C.", "cell": "1.54 nm², with 200 atoms in the slab and its layer, 2×2 k-points and a cutoff of 510 eV", "doubts": ["Some of these results are doubtful; see the notes after them."], "not_searched": ["The products of scission of its Mo–Cl bond didn't keep their bonds as DFT relaxed them."], "whole_molecule": {"held_by": "the charge that it has traded with the surface, with no bond or hydrogen bond, going by distances", "shortest_distances_Å": {"its Cl to an inhibitor's H": 2.59}, "bader_charge_of_the_bound_molecule_e": -0.89, "binding_energy_eV": {"r²SCAN+rVV10": -2.23, "rev-vdW-DF2": -1.7, "optB88-vdW": -1.92, "spread": "0.53 eV (24%)"}, "vibrations": "estimated", "desorption": {"log10_prefactor_per_second_at_400_C": 16.8, "log10_rate_constant_per_second": {"r²SCAN+rVV10": [-3.3, 1.2, 4.1], "rev-vdW-DF2": [1.8, 5.2, 7.3], "optB88-vdW": [-0.2, 3.6, 6.0], "spread": [5.1, 4.0]}}}, "fastest_reaction_by_r²SCAN+rVV10_at_400_C": {"doubts": ["Some of these results are doubtful; see the notes after them."], "sort": "an attack at the S that anchors the inhibitor, with a ligand going to the face's Mo", "reaction_energy_eV": {"r²SCAN+rVV10": -4.33, "rev-vdW-DF2": -4.27, "optB88-vdW": -4.29, "spread": "0.06 eV (1%)"}, "vibrations": "estimated", "log10_prefactor_per_second_at_400_C": 12.2, "notes_on_the_results": {"doubts": ["A constrained structure stands in for its transition state, so its rate is rough.", "Its top is a structure with the whole precursor held where its way in between the inhibitors was hardest in the learned potential. That top, and so the barrier, are those of getting in between the inhibitors, and not of the change in bonds.", "The surface without what leaves was built afresh from the undisturbed layer, which gave a lower form than the search's own. No path to that form was searched.", "Other bonds changed too, or an inhibitor was pushed up, and the energies include that."]}}, "notes_on_the_results": {"doubts": ["The whole precursor binds more strongly once it has entered between the inhibitors, which is listed as a reaction.", "The bound precursor is partly or wholly an ion, with no bond to the face or the layer. Such ions repel, so this binding holds only for about one to a cell, and doesn't show that they would fill the sites. No hybrid checked that transfer of charge, which semilocal functionals tend to overstate."]}}, "Si₃N₄": "It wasn't calculated, since this layer isn't shown to stay at any of these temperatures, by any of the methods."}, "comparison": {"about": "These are calculated steps on ideal slabs, and no forecast of whether or where a film grows, even where the methods agree. A rule that we built on such steps called 22 of 50 published cases of selective deposition rightly (44%), where always saying “no selectivity” gets 25. What follows comes from the same states as the rates above. The precursor's uptake is how often an empty site gains it for at least a second. Where the bound molecule stays that long, every collision is assumed to count, less any that a calculated saddle before that state turns back. Otherwise it's the collisions times the chance of its likeliest reaction that leaves its central atom there. It has a range where a product can fall back or carry that atom off, or where the whole molecule, if it ignored its neighbours, would fill most sites but leaves within a second, as the further step that uses that state up takes a second or no time. Where r²SCAN+rVV10 has a by-product leave within that second, its calculated exit is the further step, and gives no range. By our own criterion the inhibitor stays where a lone molecule takes the layer's form within 100 s at 100 Pa, and then can't return to the gas within a second. A form that loses an H to a metal, or an acidic one to a bare metallic nitride's N or a metal's adsorbed O (whose hop to the metal is assumed), stays instead unless it's over 0.2 eV uphill in free energy, with that H adsorbed or gone as H₂ at 0.1 Pa, and always where we lack the H's energy. The layer is then taken to be complete, unless heat removes one of its molecules, or takes one over the top of a scission on a metal (other than a β hydrogen's), within a second, which may only thin it, and the precursor then has no rate. Nor has it where a form that wouldn't last crosses such a top, or loses one of two fragments other than H, sooner than it returns to the gas. Otherwise, where no form stays the surface is taken to be clean, though a few molecules may still break there, and where only another form does, whose layer wasn't calculated, the precursor has no rate. A layer is full by our own cut-off on what a further molecule gains, and a missing molecule's site is as it was before the inhibitor came. Further bonds, cross-links and reactions of a molecule's leftover ligands are left out, and only a few sorts of loss were searched. A form that has given off a by-product is assumed not to return, though on a hydroxylated oxide it might, by taking a neighbouring OH's proton.", "the_inhibitor's_fate": {"Mo(110)": {"r²SCAN+rVV10": ["thins or decomposes", "thins or decomposes", "thins or decomposes"], "rev-vdW-DF2": ["thins or decomposes", "thins or decomposes", "thins or decomposes"], "optB88-vdW": ["thins or decomposes", "thins or decomposes", "thins or decomposes"]}, "Si₃N₄": {"r²SCAN+rVV10": ["reacts too slowly to stay", "reacts too slowly to stay", "reacts too slowly to stay"], "rev-vdW-DF2": ["reacts too slowly to stay", "reacts too slowly to stay", "reacts too slowly to stay"], "optB88-vdW": ["reacts too slowly to stay", "reacts too slowly to stay", "reacts too slowly to stay"], "HSE06-D3(BJ)": ["reacts too slowly to stay", "reacts too slowly to stay", "reacts too slowly to stay"], "ωB97M-V": ["reacts too slowly to stay", "reacts too slowly to stay", "reacts too slowly to stay"]}}, "log10_of_the_precursor's_uptake_on_Mo(110)_over_that_on_Si₃N₄": {"without the inhibitor": {"r²SCAN+rVV10": [0.0, 0.1, 0.5], "rev-vdW-DF2": [0.0, 0.5, "0.4 to 1.4"], "optB88-vdW": [0.0, 0.0]}}, "at_400_C": {"without the inhibitor": "By r²SCAN+rVV10, on Mo(110) the precursor binds by 6.8 eV and stays, and is assumed to be taken up at every collision, which is an upper limit, as any barrier on its way in is left out. On Si₃N₄ the precursor is taken up by reacting (N–H* + MoCl₅ → N–MoCl₄* + HCl), at about 10^4 s⁻¹. On Si₃N₄ that uptake is an empty site's, but most sites hold the whole molecule, and so react at about 10^2 s⁻¹. Its calculated uptake is within tenfold on the two by all 3 methods. It's over 1 s⁻¹ on both by all 3 methods."}}, "run_times": {"about": "Measured hours of all the calculations that this pair draws on, most of which other records share. A card is a GPU.", "programs": ["dft", "dft", "PET-MAD-S 1.6.0", "simple-dftd3 1.7"], "r²SCAN+rVV10": {"core_hours": 1835.13}, "rev-vdW-DF2": {"core_hours": 299.08}, "optB88-vdW": {"core_hours": 253.69}, "HSE06-D3(BJ)": {"core_hours": 0.23, "card_hours": 0.13}, "ωB97M-V": {"core_hours": 0.56, "card_hours": 0.12}, "searches, and other runs": {"core_hours": 681.66, "card_hours": 0.23}}}